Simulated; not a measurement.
{"formula": "CsIr(PO4)2", "space_group": "R-3", "property": "relaxed structure and formation energy", "method": {"name": "r²SCAN", "program": "Our DFT code, and our DFT code for spin–orbit coupling, in r²SCAN's locally collinear form", "known_error": "On oxides and halides in our tests, it missed measured formation enthalpies by 0.07 eV per atom and volumes by 1% on average. Its competing phases and elements may have used any of our builds. Put on one zero, their energies agreed within 0.13 meV per atom in nine of ten, but about one magnetic run in fifty ended in another state."}, "notes": ["A learned potential took the relaxation's first steps, and DFT finished it. No distortion of lower symmetry was looked for, except any that an order of spins or orbitals brings, so the crystal may be unstable against one.", "The values with spin–orbit coupling rest on a further run, with no atom moved and the spins started along c. All the others leave it out. In our tests on six compounds, our DFT code and VASP differed by 0.01 eV per atom on average in the coupling's effect on the formation energy.", "The hull is built from a list of measured and predicted phases of these elements, in the same method. Most of those were relaxed by a learned potential and then loosely by DFT, which in a few left the potential's cell as it was.", "In our tests the cohesive energies of 22 transition metals missed by 0.4 eV per atom on average, and a compound carries its elements' errors in proportion.", "The states at the Fermi level are averaged over about 0.1 eV.", "A label such as O1 counts that element's sites, in the structure's order.", "The formation energy is relative to bcc Cs, fcc Ir, black P (measured enthalpies usually start from red P or else from white P, which lies higher) and O₂ molecules.", "Our list of phases has no other structure of this formula, so none was compared.", "Its two gaps alone don't show whether spin–orbit coupling has inverted the bands.", "Without a U, r²SCAN can turn an insulating oxide or halide with moments into a metal.", "The magnetic orders were compared without spin–orbit coupling, which is strong on Ir, and can change which is lowest.", "r²SCAN can give a metal moments that are too large, or that the real one lacks, and can choose the wrong order."], "caution": "Some of these results are doubtful; see the notes after them.", "structure": {"cell": {"a": 4.822, "c": 27.584}, "sites": [["Cs", "3a", 0, 0, 0], ["Ir", "3b", 0, 0, 0.5], ["P", "6c", 0, 0, 0.2281], ["O", "6c", 0, 0, 0.2819], ["O", "18f", 0.0162, 0.382, 0.8745]], "relaxed_in": "r²SCAN", "before_relaxation": {"source": "a calculated one from the Alexandria database", "space_group": "R-3", "cell": {"a": 4.916, "c": 27.77}, "sites": [["Cs", "3a", 0, 0, 0], ["Ir", "3b", 0, 0, 0.5], ["P", "6c", 0, 0, 0.2277], ["O", "6c", 0, 0, 0.2818], ["O", "18f", 0.0168, 0.3878, 0.8746]]}}, "values": {"formation_energy_eV_per_atom": -1.891, "energy_above_hull_meV_per_atom": 22, "cohesive_energy_eV_per_atom": 5.0, "band_gap_eV": 0.0, "states_at_fermi_level_per_eV_per_atom": 0.19, "unenhanced_sommerfeld_coefficient_mJ_per_K2_per_mol_of_atoms": 0.45, "density_g_per_cm3": 4.62, "volume_Å3_per_atom": 15.43, "magnetic_order": "ferromagnetic", "kind_of_order_is_decided_in_this_method": false, "net_moment_μB_per_formula_unit": 2.0, "formation_energy_with_spin_orbit_eV_per_atom": -1.908, "band_gap_with_spin_orbit_eV": 0.07, "dimensions_of_bonding": 3, "is_polar": false, "nearest_neighbours_Å": {"P–O": 1.49, "Ir–O": 1.95, "Cs–O": 3.12}, "neighbours": {"Cs": "6 O at 3.12 Å [CsO₆ octahedron, angles 79 to 101°; 6 more O at 3.90 Å]", "Ir": "6 O at 1.95 Å [IrO₆ octahedron]", "P": "4 O (1 at 1.49 and 3 at 1.56 Å)", "O1": "1 P at 1.49 Å and 3 Cs at 3.12 Å", "O2": "1 P at 1.56 Å and 1 Ir at 1.95 Å (P–O–Ir 136°)"}, "lowest_mixture_of_other_formulas": [{"formula": "Cs2IrP4O13", "space_group": "P-1", "share_of_atoms": 0.833, "formation_energy_eV_per_atom": -2.152, "structure_is_by_analogy": true}, {"formula": "IrO2", "space_group": "P4_2/mnm", "share_of_atoms": 0.125, "formation_energy_eV_per_atom": -0.949, "structure_is_from": "the Materials Project"}, {"formula": "O2", "space_group": "C2/m", "share_of_atoms": 0.042, "formation_energy_eV_per_atom": -0.028, "structure_is_from": "the Materials Project"}], "energy_above_that_mixture_meV_per_atom": 22}, "notes_on_the_results": {"notes": ["Through its 6 O, Ir shares corners with 6 P. Through its 4 O, P shares corners with 3 Ir. That count leaves out Cs.", "The magnetic order is undecided, since the lowest states are too close to rank with confidence.", "By the formula's charges, its Ir has four 5d electrons, and in an octahedron spin–orbit coupling usually leaves such an ion with no moment (J = 0). So the real crystal may well have no moments on Ir, and no order of them. In our tests K₂OsBr₆ and Ba₂YIrO₆ kept their moments even with the coupling, though both are really non-magnetic (Warzanowski et al., doi:10.1103/PhysRevB.108.125120, 2023; and Hammerath et al., arXiv:1707.06027, 2017).", "The run with the coupling has a gap of 0.07 eV, and the ground state has none without it, where one under 0.05 eV counts as none. The run with the coupling was started afresh, and also from larger moments. The starts ended within 0.1 meV per atom of each other, and the first is given.", "With spin–orbit coupling, Ir's spin density can point many ways within each atom, and r²SCAN has no unique form for that. The run with it takes the locally collinear form, which follows the spin's direction at each point. The gap and Ir's spin can depend strongly on that choice, and on the code. The projected form, which is our DFT code's default and takes only the spin along one axis, tends to give narrower gaps, and the multicollinear form wider ones. None is known to be the most accurate. We haven't tested this form's energies or densities of states against another code."]}, "run_times": {"relaxation_and_ground_state": ["The learned potential PET-MAD, first guess at the structure, which DFT may not use (12 atoms): 18 s on 4 vCPUs (AMD EPYC).", "Our DFT code, r²SCAN single point, 3 runs (12 atoms): from 13 s (50 k-points, spin-polarised) to 14 s (108 k-points, spin-polarised, light settings) on 4 vCPUs (Intel Xeon), summing to 40 s.", "Our DFT code, r²SCAN single point, 17 runs (spin-polarised): from 5 s (12 atoms, 108 k-points, light settings) to 53 s (48 atoms, 64 k-points, light settings) on 16 vCPUs, summing to 4.6 min.", "Our DFT code, r²SCAN relaxation, 5 runs (spin-polarised): from 10 s (12 atoms, 256 k-points, 5 steps) to 64 s (12 atoms, 224 k-points, 8 steps) on 16 vCPUs (Intel Xeon), summing to 3.0 min.", "Our DFT code, r²SCAN single point with band energies, 2 runs (12 atoms, 480 k-points, spin-polarised): 38 s (bands at 97 k-points) and 48 s (bands at 622 k-points) on 16 vCPUs (Intel Xeon).", "Our DFT code, r²SCAN single point (12 atoms, 108 k-points, with the density of states on a finer mesh, spin-polarised): 1.9 min on 4 vCPUs (Intel Xeon).", "Our DFT code, r²SCAN+SOC single point, 2 runs (12 atoms, 108 k-points, with the density of states on a finer mesh): 39 to 61 min each on 4 vCPUs (Intel Xeon).", "Our DFT code, r²SCAN+SOC single point with band energies (12 atoms, 108 k-points, bands at 20 k-points, with a search for the band edges over many further k-points): 3.4 min on 4 vCPUs (Intel Xeon).", "Together these used 9.5 vCPU-hours."]}}